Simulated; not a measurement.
{"formula": "LiAm2O3", "space_group": "Immm", "property": "band gap", "method": {"name": "HSE06, without phonons or spin–orbit coupling", "program": "dft"}, "notes": ["HSE06 exaggerates a metal's splitting of the spins, and can make a half-metal of one that really has no such gap, or no moments.", "The calculation keeps the crystal's symmetry, so it could miss a gap that needs orbitals or charges to order, or atoms to pair.", "The remaining notes are on the crystal's structure and ground state.", "Nearly all the compounds of Am from which the hull is built are copies of like elements' compounds, so a missing competing phase is likelier than usual.", "A partly filled 5f shell has several states in r²SCAN, and a calculation can end in one that is up to 0.1 eV per atom above the lowest, with another gap and another ranking of the magnetic orders. In our tests, r²SCAN's volumes for metals with moments on americium ran from 4 to 15% too large. In our tests against measurement, r²SCAN bound trivalent americium too weakly, by about 0.8 eV for each Am atom, and tetravalent by 0.4. So it can make americium divalent where it really isn't.", "The ground state's moments on americium are the spins alone, without the orbital moments that spin–orbit coupling brings. In trivalent americium, the usual kind, the orbital moment cancels the spin, so americium may really have no moment.", "DFT can miss strong correlation in the 5f bands of americium, so the real states at the Fermi level may be quite different.", "Without a U, r²SCAN can turn an insulating oxide or halide with moments into a metal.", "r²SCAN can give a metal moments that are too large, or that the real one lacks, and can choose the wrong order."], "caution": "Some of these results are doubtful; see the notes after them.", "values": {"band_gap_eV": 0.0, "gap_of_one_spin_eV": 4.54}, "structure": {"cell": {"a": 3.337, "b": 3.736, "c": 12.889}, "sites": [["Li", "2a", 0, 0, 0], ["Am", "4i", 0, 0, 0.356], ["O", "2d", 0.5, 0, 0.5], ["O", "4i", 0, 0, 0.1689]], "relaxed_in": "r²SCAN", "starting_structure": "a guess, made by putting other elements into another crystal's structure, with its cell estimated from like compounds, by learned potentials and a fit to DFT's volumes"}, "ground_state": {"method": "r²SCAN", "program": "dft", "energy_above_hull_meV_per_atom": 4, "band_gap_eV": 0.0, "band_gap_with_spin_orbit_eV": 0.0, "magnetic_order": "ferromagnetic", "kind_of_order_is_decided_in_this_method": false}, "notes_on_the_results": {"notes": ["It is a half-metal in HSE06: the minority spin has a gap of 4.54 eV, with the Fermi level about 4.0 eV above the gap's lower edge.", "In r²SCAN it is a half-metal too.", "The remaining notes are on the crystal's structure and ground state.", "The magnetic order is undecided, since the lowest states are too close to rank with confidence.", "Spin–orbit coupling takes the ground state's density of states at the Fermi level from 0.67 to 0.84 per eV per atom. So large a change may come from a sharp peak, and is then unreliable."], "on_the_method": {"known_error": "In our tests HSE06 and r²SCAN disagreed on which magnets are half-metals, as on Co₂MnSi and Co₂FeSi, and we have no test of one spin's gap against measurement."}}, "run_times": {"this_property": ["HSE06 single point with band energies, 2 runs (6 atoms, 243 k-points, bands at 15 k-points, spin-polarised): 9.4 to 21 min each on 16 vCPUs (Intel Xeon).", "PBEsol+U single point, 3 runs (6 atoms, 40 k-points, spin-polarised): 5 to 12 s each on 4 vCPUs (Intel Xeon), summing to 23 s.", "PBEsol+U search for the lowest filling of the orbitals (6 atoms, 40 k-points, spin-polarised, light settings): 51 s on 4 vCPUs (Intel Xeon).", "Together these used 8.3 vCPU-hours."]}}